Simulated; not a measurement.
{"formula": "KCrP2O7", "space_group": "P2_1/c", "property": "band gap", "method": {"name": "HSE06, without phonons or spin–orbit coupling", "program": "dft", "known_error": "In our tests on 44 magnetic insulators of 3d metals, HSE06 missed the measured gap, mostly an edge of absorption, by 0.7 eV on average, and was usually too wide."}, "notes": ["Whether the gap is direct is judged in the zone of the magnetic cell, which is twice as large as the crystal's primitive cell and folds its bands.", "Excitations within a partly filled d shell can absorb light far below this gap.", "The remaining notes are on the crystal's structure and ground state.", "r²SCAN+U can choose the wrong magnetic order, or give one to a crystal that really has none."], "values": {"band_gap_eV": 5.3, "gap_type": "direct", "least_direct_gap_eV": 5.3, "sizes_of_the_largest_moments_within_atomic_spheres_μB": {"Cr": 2.43}}, "structure": {"cell": {"a": 7.34, "b": 9.929, "c": 8.191, "beta": 106.89}, "sites": [["K", "4e", 0.1761, 0.1774, 0.0546], ["Cr", "4e", 0.2351, 0.6002, 0.2621], ["P", "4e", 0.1322, 0.5973, 0.8321], ["P", "4e", 0.4413, 0.637, 0.6934], ["O", "4e", 0.0027, 0.5047, 0.2792], ["O", "4e", 0.0812, 0.7364, 0.7525], ["O", "4e", 0.1394, 0.5934, 0.0158], ["O", "4e", 0.3181, 0.6054, 0.515], ["O", "4e", 0.3404, 0.5595, 0.8182], ["O", "4e", 0.3585, 0.0803, 0.7641], ["O", "4e", 0.4523, 0.7144, 0.2444]], "relaxed_in": "r²SCAN+U (U = 1 eV on Cr)", "starting_structure": "a calculated one from the Materials Project"}, "ground_state": {"method": "r²SCAN+U", "program": "dft", "energy_above_hull_meV_per_atom": 0, "band_gap_eV": 3.7, "magnetic_order": "antiferromagnetic"}, "run_times": {"this_property": ["HSE06 single point with band energies (88 atoms, 4 k-points, bands at 1 k-point, spin-polarised): 70 s on 32 vCPUs (AMD EPYC)."]}}